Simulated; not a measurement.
{"material": "amorphous SiO₂/largely crystalline HfO₂ with an oxide layer of 75% In and 25% Lu", "family": "dipole layers between amorphous silica and largely crystalline hafnia", "design": {"dopant": "In", "codopant": "Lu", "share": 25}, "added_cations_1e14_per_cm2": {"In": 5.44, "Lu": 1.81}, "method": "Learned potentials made this structure. NEP89 quenched the two films, and PET-MAD relaxed them, and then, with every mass set to 25 u, melted the middle of the stack at 5000 K, held it at 3200 K for 4.5 ps, cooled it to 1400 K in 9 ps and then to 100 K, and relaxed it. r²SCAN at 500 eV (PAW, Γ point, dipole correction) then relaxed it for up to 12 steps, towards 0.12 eV/Å. Atoms tagged 0 stayed where the potentials put them, and those tagged 2 moved as one body. The undoped stacks' and crystalline oxides' values were calculated beforehand in the DFT code, with the same PAW files. A threshold shift is the vacuum step of a blank, which is the same stack with a layer of HfO₂, less this stack's.", "check_against_measurements": "This method missed its check: for six elements, differences between mean shifts were 0.32 V off, where 0.25 was allowed and predicting no change gives 0.44. That supports a large change's direction, and not its size. The other quantities are unchecked. No measured shift was compared for In. No measured shift was compared for Lu.", "limits": "There is no silicon channel, gate metal or fixed charge, and the layer was put at the interface by hand. The potentials have no explicit long-range electrostatics. PET-MAD's energies favour large dipoles more than r²SCAN's do, so it probably exaggerates differences between layers. The slab's free faces can set its gap. The melt's height is fixed by an assumed volume for each oxide, which the added thickness mostly repeats.", "note": "This is one small glass. Its step scatters from glass to glass by 0.6 to 1.2 V, depending on the layer, so only the mean of many is a prediction. A state's shares are as the DFT code divides it among the atoms, and another division would give other shares.", "zero_of_the_shifts": "The blank only adds HfO₂ to HfO₂, which should shift nothing, yet its vacuum step lies 0.26 ± 0.05 V from that of the stack with no layer, for an unknown cause. So the zero of these shifts is unsure by about that much, and those from the blank were mostly more negative than the measured ones. This layer's mean shift is negative from the blank and positive from the stack with no layer, so the calculation doesn't show which way it moves a threshold.", "threshold_shift_of_all_cells_V": {"mean": -0.205, "standard_error": 0.072, "cells": 127, "mean_from_the_stack_with_no_layer": 0.057}, "r2SCAN": {"vacuum_step_hafnia_less_silica_eV": -0.946, "slab_gap_eV": 2.969, "highest_filled_state_shares": {"O": 0.95, "Si": 0.01, "Hf": 0.01, "Lu": 0.0, "In": 0.03}, "lowest_empty_state_shares": {"O": 0.57, "Si": 0.04, "Hf": 0.04, "Lu": 0.02, "In": 0.34}, "threshold_shift_V": -0.977, "largest_force_left_eV_per_angstrom": 0.107, "dopants": {"In": {"effective_coordination_number": 4.63, "oxygen_bond_angstrom": 2.147, "share_of_its_oxygens_on_Si": 0.24, "share_of_its_oxygens_on_Hf": 0.62}, "Lu": {"effective_coordination_number": 5.21, "oxygen_bond_angstrom": 2.228, "share_of_its_oxygens_on_Si": 0.36, "share_of_its_oxygens_on_Hf": 0.55}}, "Si_O_Si_bridges": 44, "oxygens_on_one_Si": 8, "O_O_bonds": 0}, "structure_from_the_learned_potentials": {"cell_angstrom": [10.5, 10.5, 29.0], "elements": "O O O O O Si O Si O O O O Si O Si O Si O Si O O O O Si O Si Si Si O Si O O O Si O Si Si O Si Si O O Si O O Si O Si O O O O O O O Si Si O O O O Si O O O O O O Si O O Si O O O O Hf O Hf Hf Hf Hf O O O O O O O Hf O O O O O O Hf O Hf Hf O O O O O O Hf O O O O Hf O Hf O O O Hf O Hf O O O O Hf O O O O O Hf Hf Hf O O Hf Hf O O Hf O Hf Hf Hf Lu Lu O In O In In In O In In O O O O O O O O O", "tags": "11101000101010011001111111101001000111111101001000110011101000000100001011211122222121222121112122121111212211212121222222112212221211111211211211111111111111111111", "positions_angstrom": [[4.418, 2.099, 10.205], [2.759, 7.779, 10.08], [5.663, 6.267, 11.621], [7.817, 4.798, 8.093], [0.52, 1.406, 12.011], [1.522, 1.25, 6.342], [5.402, 3.393, 7.836], [4.64, 0.647, 6.474], [6.205, 10.182, 13.203], [2.52, 8.545, 5.522], [4.384, 4.576, 9.876], [1.077, 5.396, 6.823], [4.419, 0.597, 9.566], [9.558, 6.74, 8.054], [8.636, 4.002, 6.937], [9.7, 0.931, 9.693], [3.042, 7.625, 11.688], [3.071, 0.876, 6.228], [10.462, 2.067, 8.696], [2.494, 2.58, 16.126], [8.01, 5.162, 15.069], [7.691, 6.799, 9.962], [6.819, 3.447, 10.657], [8.225, 4.118, 11.194], [0.661, 2.968, 9.881], [0.293, 8.584, 12.861], [4.845, 10.144, 12.311], [1.106, 8.886, 6.24], [7.928, 5.342, 12.192], [4.436, 5.568, 5.841], [0.708, 10.421, 5.78], [9.257, 3.102, 11.88], [4.964, 9.688, 5.84], [10.241, 6.297, 6.635], [1.336, 2.779, 5.737], [7.711, 0.264, 13.502], [4.75, 5.449, 12.706], [8.47, 0.504, 12.088], [5.166, 3.433, 10.753], [9.86, 0.415, 11.27], [3.317, 6.113, 12.245], [9.246, 4.784, 10.082], [2.011, 4.146, 6.369], [1.635, 7.82, 12.426], [1.316, 8.785, 7.866], [4.153, 4.334, 8.321], [3.985, 0.837, 13.076], [5.995, 3.208, 6.312], [0.04, 7.7, 5.857], [4.352, 5.691, 7.462], [10.015, 7.255, 13.441], [10.341, 9.376, 11.488], [7.597, 3.036, 6.206], [9.241, 5.176, 5.968], [3.007, 10.276, 9.387], [0.368, 2.999, 11.479], [7.223, 6.708, 11.55], [9.753, 3.099, 7.678], [7.521, 7.902, 12.521], [5.626, 4.54, 5.447], [3.855, 8.33, 7.761], [4.02, 8.399, 6.132], [4.667, 7.1, 5.395], [5.421, 1.825, 5.708], [1.115, 1.322, 7.888], [5.253, 10.335, 10.736], [2.792, 3.655, 7.722], [5.012, 0.698, 8.058], [2.661, 8.774, 8.784], [3.067, 4.83, 5.327], [5.046, 5.523, 14.248], [8.626, 5.834, 9.023], [5.636, 0.293, 20.115], [1.919, 6.142, 15.255], [2.173, 2.081, 23.671], [2.195, 5.647, 20.024], [3.88, 9.788, 19.483], [5.674, 3.238, 18.948], [7.423, 8.478, 23.244], [2.171, 5.892, 22.149], [0.422, 8.479, 23.247], [0.423, 3.228, 23.246], [7.423, 7.005, 21.856], [9.163, 0.43, 20.046], [0.422, 9.73, 21.662], [3.587, 5.424, 17.783], [0.423, 1.757, 21.857], [5.674, 7.333, 23.67], [0.423, 4.48, 21.664], [7.384, 4.524, 19.468], [9.17, 9.772, 23.618], [9.186, 8.064, 16.293], [5.868, 8.755, 18.636], [2.326, 8.364, 19.89], [9.171, 2.081, 23.67], [1.657, 0.203, 16.103], [3.923, 8.478, 23.248], [7.421, 1.756, 21.856], [5.298, 8.895, 16.753], [5.672, 5.892, 22.148], [4.806, 3.821, 12.297], [2.404, 3.151, 19.243], [0.375, 2.719, 17.954], [6.201, 7.458, 15.842], [2.172, 7.332, 23.673], [9.232, 5.639, 19.923], [5.671, 0.643, 22.146], [9.172, 7.331, 23.672], [5.675, 5.564, 20.074], [7.46, 5.616, 17.818], [3.92, 4.478, 21.665], [0.382, 9.382, 19.549], [7.422, 9.729, 21.661], [2.284, 7.001, 18.397], [3.92, 9.728, 21.663], [3.54, 8.519, 17.631], [2.17, 9.773, 23.621], [2.172, 0.643, 22.147], [0.423, 7.006, 21.858], [9.172, 0.643, 22.145], [5.672, 2.082, 23.671], [5.672, 4.524, 23.623], [4.068, 8.717, 12.312], [7.452, 0.449, 18.026], [7.422, 3.228, 23.247], [3.922, 1.756, 21.858], [7.836, 2.773, 17.19], [3.922, 7.004, 21.86], [7.42, 4.479, 21.664], [2.169, 4.523, 23.624], [7.404, 9.692, 19.597], [9.172, 5.892, 22.148], [10.18, 9.815, 15.884], [0.637, 8.042, 18.027], [0.03, 0.109, 17.937], [1.998, 1.38, 17.756], [3.978, 4.402, 19.481], [9.172, 4.521, 23.62], [2.052, 0.355, 19.765], [9.157, 1.683, 18.312], [5.673, 9.774, 23.62], [0.474, 4.167, 19.503], [5.908, 1.778, 17.517], [3.922, 3.227, 23.248], [8.059, 7.373, 14.527], [1.211, 1.657, 14.575], [7.369, 1.781, 14.12], [6.136, 5.245, 16.001], [1.262, 4.031, 12.284], [0.902, 5.585, 13.607], [9.27, 6.831, 18.004], [1.803, 4.486, 16.37], [4.004, 0.844, 18.105], [8.716, 3.204, 15.232], [5.247, 1.747, 14.438], [9.042, 3.166, 19.656], [0.556, 9.675, 14.035], [0.634, 5.448, 17.929], [8.968, 8.432, 19.414], [5.464, 3.101, 16.014], [0.257, 3.74, 14.841], [5.516, 0.267, 16.026], [9.814, 1.31, 15.578], [8.409, 9.743, 14.542]]}, "structure_after_r2SCAN": {"cell_angstrom": [10.5, 10.5, 29.0], "elements": "O O O O O Si O Si O O O O Si O Si O Si O Si O O O O Si O Si Si Si O Si O O O Si O Si Si O Si Si O O Si O O Si O Si O O O O O O O Si Si O O O O Si O O O O O O Si O O Si O O O O Hf O Hf Hf Hf Hf O O O O O O O Hf O O O O O O Hf O Hf Hf O O O O O O Hf O O O O Hf O Hf O O O Hf O Hf O O O O Hf O O O O O Hf Hf Hf O O Hf Hf O O Hf O Hf Hf Hf Lu Lu O In O In In In O In In O O O O O O O O O", "tags": "11101000101010011001111111101001000111111101001000110011101000000100001011211122222121222121112122121111212211212121222222112212221211111211211211111111111111111111", "positions_angstrom": [[4.454, 2.036, 10.204], [2.734, 7.744, 10.025], [5.55, 6.186, 11.614], [7.817, 4.798, 8.093], [0.412, 1.333, 11.92], [1.522, 1.25, 6.342], [5.402, 3.393, 7.836], [4.64, 0.647, 6.474], [6.112, 10.14, 13.089], [2.52, 8.545, 5.522], [4.372, 4.526, 9.879], [1.077, 5.396, 6.823], [4.405, 0.553, 9.542], [9.558, 6.74, 8.054], [8.636, 4.002, 6.937], [9.618, 0.965, 9.616], [2.97, 7.588, 11.63], [3.071, 0.876, 6.228], [10.462, 2.067, 8.696], [2.444, 2.646, 15.687], [7.71, 5.19, 14.816], [7.572, 6.744, 9.87], [6.821, 3.43, 10.634], [8.21, 4.137, 11.171], [0.665, 2.969, 9.867], [0.16, 8.547, 12.647], [4.777, 10.073, 12.203], [1.106, 8.886, 6.24], [7.855, 5.377, 12.115], [4.436, 5.568, 5.841], [0.708, 10.421, 5.78], [9.251, 3.143, 11.877], [4.964, 9.688, 5.84], [10.241, 6.297, 6.635], [1.336, 2.779, 5.737], [7.556, 0.327, 13.38], [4.564, 5.38, 12.636], [8.359, 0.513, 11.968], [5.174, 3.379, 10.726], [9.737, 0.375, 11.16], [3.16, 6.035, 12.093], [9.265, 4.815, 10.09], [2.011, 4.146, 6.369], [1.566, 7.874, 12.312], [1.316, 8.785, 7.866], [4.153, 4.334, 8.321], [3.892, 0.803, 12.832], [5.995, 3.208, 6.312], [0.04, 7.7, 5.857], [4.352, 5.691, 7.462], [9.868, 7.196, 13.132], [10.207, 9.33, 11.268], [7.597, 3.036, 6.206], [9.241, 5.176, 5.968], [2.968, 10.283, 9.366], [0.344, 2.938, 11.446], [7.083, 6.691, 11.442], [9.753, 3.099, 7.678], [7.367, 7.952, 12.314], [5.626, 4.54, 5.447], [3.855, 8.33, 7.761], [4.02, 8.399, 6.132], [4.667, 7.1, 5.395], [5.421, 1.825, 5.708], [1.115, 1.322, 7.888], [5.226, 10.193, 10.63], [2.792, 3.655, 7.722], [5.012, 0.698, 8.058], [2.661, 8.774, 8.784], [3.067, 4.83, 5.327], [4.652, 5.419, 14.195], [8.626, 5.834, 9.023], [5.589, 0.382, 19.606], [1.793, 6.276, 15.016], [2.102, 2.137, 23.194], [2.144, 5.726, 19.543], [3.812, 9.822, 19.022], [5.531, 3.246, 18.65], [7.352, 8.535, 22.767], [2.1, 5.948, 21.671], [0.351, 8.536, 22.769], [0.352, 3.284, 22.769], [7.352, 7.062, 21.379], [9.058, 0.486, 19.594], [0.351, 9.786, 21.184], [3.614, 5.525, 17.3], [0.352, 1.813, 21.379], [5.603, 7.39, 23.193], [0.352, 4.536, 21.186], [7.312, 4.464, 18.982], [9.099, 9.829, 23.14], [9.052, 8.048, 15.965], [5.762, 8.869, 18.126], [2.236, 8.403, 19.408], [9.1, 2.137, 23.192], [1.516, 0.316, 15.72], [3.852, 8.535, 22.77], [7.35, 1.812, 21.378], [5.137, 8.984, 16.254], [5.601, 5.948, 21.671], [4.757, 3.734, 12.272], [2.366, 3.234, 18.74], [0.312, 2.807, 17.541], [6.022, 7.504, 15.416], [2.101, 7.388, 23.195], [9.184, 5.68, 19.457], [5.6, 0.699, 21.668], [9.101, 7.388, 23.194], [5.614, 5.616, 19.607], [7.309, 5.745, 17.487], [3.849, 4.534, 21.188], [0.328, 9.424, 19.112], [7.351, 9.786, 21.183], [2.181, 7.084, 17.873], [3.849, 9.785, 21.186], [3.418, 8.604, 17.163], [2.099, 9.83, 23.143], [2.101, 0.7, 21.669], [0.352, 7.063, 21.38], [9.101, 0.7, 21.668], [5.601, 2.139, 23.194], [5.601, 4.58, 23.145], [4.031, 8.627, 12.278], [7.442, 0.504, 17.545], [7.351, 3.284, 22.769], [3.852, 1.812, 21.38], [7.674, 3.014, 17.102], [3.851, 7.061, 21.383], [7.349, 4.535, 21.186], [2.098, 4.579, 23.146], [7.342, 9.737, 19.115], [9.102, 5.949, 21.67], [10.036, 9.84, 15.653], [0.57, 8.193, 17.488], [-0.01, 0.211, 17.591], [1.912, 1.457, 17.379], [3.927, 4.5, 19.062], [9.101, 4.578, 23.142], [1.981, 0.408, 19.342], [9.104, 1.77, 17.92], [5.602, 9.83, 23.142], [0.416, 4.243, 19.069], [5.791, 1.765, 17.246], [3.851, 3.284, 22.77], [7.916, 7.352, 14.293], [0.969, 1.793, 14.294], [7.174, 1.869, 13.878], [5.869, 5.325, 15.862], [1.289, 3.824, 12.359], [0.705, 5.561, 13.466], [9.19, 6.845, 17.632], [1.87, 4.555, 16.043], [3.891, 0.9, 17.711], [8.487, 3.296, 15.022], [5.011, 1.931, 14.158], [9.046, 3.21, 19.318], [0.328, 9.65, 13.809], [0.581, 5.54, 17.512], [8.92, 8.493, 18.981], [5.352, 3.138, 15.802], [0.028, 3.877, 14.688], [5.391, 0.377, 15.675], [9.599, 1.422, 15.425], [8.258, 9.828, 14.426]]}, "run_times": ["melt and quench of 2 cells with the learned potential PET-MAD, 64 runs (164 atoms): 2,206 to 5,253 s each on 4 vCPUs (AMD EPYC, Intel Xeon).", "r²SCAN relaxation, 128 runs (164 atoms): 121 to 874 s each on 16 vCPUs (AMD EPYC, Intel Xeon).", "HSE06 single point, 4 runs (164 atoms): 380 to 559 s each on 16 vCPUs (AMD EPYC)."]}